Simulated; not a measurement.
{"pair": "Al–Sc", "atomic_numbers": [13, 21], "series": ["Short-range repulsion between Al and another atom", "Short-range repulsion between Sc and another atom"], "about": "The energy of two neutral atoms as they're pushed together, over that of the separate atoms in the same method. It sets how an ion scatters and slows in plasma etching, sputtering and implantation. Each value is that of the lowest electronic state found with the nuclei at rest. A real collision can be too fast to stay in that state, and can eject electrons, and in a solid the neighbours change the last few eV.", "method": "All-electron calculations in PySCF, spin-unrestricted, with scalar relativity (spin-free X2C), Gaussian nuclei, density fitting and no spin–orbit coupling. The basis is Dyall's uncontracted all-electron triple-zeta one, to which we added even-tempered diffuse functions, and d and f functions in its gaps. It has no counterpoise correction. Of the functionals, r²SCAN is the main one, and only ωB97M-V has a term for dispersion.", "search": "At each distance r²SCAN searched the spins and the numbers of filled σ, π, δ and φ orbitals, in the like double-zeta basis, with real orbitals and the symmetry C2v. It moved one electron at a time, tried the neighbouring distances' configurations and orbitals, and tried opposite spins on the two atoms. The other methods ranked up to twelve of its configurations within 2 eV of its lowest, in that basis. Its own lowest few and each of theirs were then run in the triple-zeta basis, where each method gives its lowest. They all start from r²SCAN's orbitals, so they can miss a state that it puts higher or lacks, as where Hartree–Fock would part the two spins further, or slide into another of the same symmetry. No solution's stability was tested, so one may be a saddle point, and too high. For each free atom, up to eight within 2 eV were run in every method. A d-block atom was also run from every high-spin filling of its s and d orbitals, and of their hybrids. Under about 100 eV, Hartree–Fock then made a like search of its own for the pair, and gives the lower of its two results. MP2 and CCSD(T) weren't run on that search's states.", "correlated_methods": "CCSD(T) is unrestricted MP2 in the triple-zeta basis, plus the difference between CCSD(T) and MP2 in the double-zeta one, without its highest empty orbitals. For the pair it's the lowest over the configurations that are lowest in r²SCAN, ωB97M-V or MP2. A run with an amplitude over 0.6 has broken down, and isn't counted, for the pair or for an atom. CCSD(T) also needs the same Hartree–Fock determinant in both bases. So under 100 eV it isn't given where a jump in the difference between their MP2 correlation energies suggests otherwise, as at about 0.2% of points. MP2 and CCSD(T) correlate all 34 electrons.", "formulas": "ZBL, Kr–C and Molière aren't calculations of this pair. They're the general screened Coulomb formulas that simulators of sputtering and implantation use, with the last two on Firsov's screening length, as in SDTrimSP's manual (Mutzke et al., report IPP 2019-02).", "numerical_checks": "A sample of 89 pairs was searched again, about twice as widely. Atoms with open d shells are the hardest to search, and there is one such atom in 39 of those pairs, and two in 14. Of the sample's 1845 distances, the second search was over 0.05 eV lower at 5 (at worst by 0.08 eV, for Mg–La at 2.2 Å, or 4% of its energy of 2.11 eV), and the first at 4 (at worst by 0.12 eV, for Br–Zr at 2 Å, or 7.1% of its energy of -1.67 eV). At 24 test geometries of 12 pairs, a much finer grid, exact integrals on the same density, and dropping fewer nearly dependent functions each moved r²SCAN's repulsion by at most 0.004 eV, and at most 0.7%.", "lab_check": "This sort of pair hasn't been checked against measurements, which we have only for pairs of noble gases. Pairs of noble gases missed our check against 26 curves of 14 pairs, which were fitted to the scattering of fast beams between 1954 and 1974, and mostly come from one review (Leonas, Sov. Phys. Usp. 15, 266 (1973)). At the middles of those curves, from 0.4 to 78 eV, r²SCAN's closest approach is off by a mean 5.4% (the mark was 5%, the signed mean is +3.7% and the worst 13%), CCSD(T)'s by 5.4% and the ZBL formula's by 9.7%. In its changes between pairs, of a mean 0.61 Å, r²SCAN is off by 21% (the mark was a third), with the right sign in 219 of the 222 over 0.1 Å.", "free_atoms_in_r²SCAN": {"Al": {"spin": 1, "highest_filled_level_eV": -3.33}, "Sc": {"spin": 1, "highest_filled_level_eV": -3.69}}, "energies_eV": [{"distance_Å": 0.15, "r²SCAN": 9676.8, "LDA": 9661.6, "PBE0": 9675.7, "ωB97M-V": 9680.3, "Hartree–Fock": 9688.6, "MP2": 9679.4, "CCSD(T)": 9681.0, "ZBL": 9382.9, "Kr–C": 9635.0, "Molière": 9236.6}, {"distance_Å": 0.2, "r²SCAN": 5545.7, "LDA": 5532.8, "PBE0": 5544.5, "ωB97M-V": 5548.2, "Hartree–Fock": 5554.0, "MP2": 5546.2, "CCSD(T)": 5547.7, "ZBL": 5431.5, "Kr–C": 5641.0, "Molière": 5438.0}, {"distance_Å": 0.25, "r²SCAN": 3490.7, "LDA": 3479.0, "PBE0": 3489.4, "ωB97M-V": 3492.6, "Hartree–Fock": 3497.7, "MP2": 3490.8, "CCSD(T)": 3492.1, "ZBL": 3412.5, "Kr–C": 3599.6, "Molière": 3513.6}, {"distance_Å": 0.3, "r²SCAN": 2380.2, "LDA": 2369.4, "PBE0": 2378.9, "ωB97M-V": 2381.9, "Hartree–Fock": 2387.2, "MP2": 2380.6, "CCSD(T)": 2381.8, "ZBL": 2264.9, "Kr–C": 2428.7, "Molière": 2419.3}, {"distance_Å": 0.35, "r²SCAN": 1696.9, "LDA": 1687.2, "PBE0": 1696.2, "ωB97M-V": 1698.2, "Hartree–Fock": 1706.6, "MP2": 1697.5, "CCSD(T)": 1699.1, "ZBL": 1565.2, "Kr–C": 1704.1, "Molière": 1743.5}, {"distance_Å": 0.4, "r²SCAN": 1194.5, "LDA": 1186.6, "PBE0": 1193.8, "ωB97M-V": 1195.5, "Hartree–Fock": 1201.6, "MP2": 1194.5, "CCSD(T)": 1195.7, "ZBL": 1116.3, "Kr–C": 1231.3, "Molière": 1299.3}, {"distance_Å": 0.45, "r²SCAN": 858.6, "LDA": 852.0, "PBE0": 858.2, "ωB97M-V": 859.5, "Hartree–Fock": 864.7, "MP2": 858.4, "CCSD(T)": 859.4, "ZBL": 816.7, "Kr–C": 910.4, "Molière": 992.9}, {"distance_Å": 0.5, "r²SCAN": 633.6, "LDA": 627.9, "PBE0": 633.3, "ωB97M-V": 634.4, "Hartree–Fock": 639.2, "MP2": 633.3, "CCSD(T)": 634.2, "ZBL": 610.2, "Kr–C": 686.0, "Molière": 773.2}, {"distance_Å": 0.6, "r²SCAN": 372.6, "LDA": 367.8, "PBE0": 372.4, "ωB97M-V": 373.2, "Hartree–Fock": 377.9, "MP2": 372.5, "CCSD(T)": 373.1, "ZBL": 358.2, "Kr–C": 407.7, "Molière": 488.5}, {"distance_Å": 0.7, "r²SCAN": 239.7, "LDA": 235.5, "PBE0": 239.6, "ωB97M-V": 240.2, "Hartree–Fock": 244.9, "MP2": 239.8, "CCSD(T)": 240.2, "ZBL": 221.4, "Kr–C": 254.2, "Molière": 320.3}, {"distance_Å": 0.8, "r²SCAN": 164.5, "LDA": 160.7, "PBE0": 164.3, "ωB97M-V": 164.7, "Hartree–Fock": 168.7, "MP2": 164.7, "CCSD(T)": 164.9, "ZBL": 142.1, "Kr–C": 164.5, "Molière": 215.3}, {"distance_Å": 0.9, "r²SCAN": 112.1, "LDA": 109.6, "PBE0": 112.5, "ωB97M-V": 113.4, "Hartree–Fock": 116.5, "MP2": 113.5, "CCSD(T)": 113.8, "ZBL": 94.0, "Kr–C": 109.7, "Molière": 147.3}, {"distance_Å": 1.0, "r²SCAN": 74.3, "LDA": 72.16, "PBE0": 74.69, "ωB97M-V": 75.52, "Hartree–Fock": 78.23, "MP2": 75.57, "CCSD(T)": 75.94, "ZBL": 63.65, "Kr–C": 74.84, "Molière": 102.1}, {"distance_Å": 1.1, "r²SCAN": 48.93, "LDA": 46.83, "PBE0": 49.22, "ωB97M-V": 49.59, "Hartree–Fock": 52.3, "MP2": 50.4, "CCSD(T)": 50.05, "ZBL": 43.95, "Kr–C": 52.04, "Molière": 71.55}, {"distance_Å": 1.2, "r²SCAN": 31.52, "LDA": 29.75, "PBE0": 31.86, "ωB97M-V": 32.13, "Hartree–Fock": 35.19, "MP2": 31.85, "CCSD(T)": 32.36, "ZBL": 30.86, "Kr–C": 36.73, "Molière": 50.55}, {"distance_Å": 1.3, "r²SCAN": 20.48, "LDA": 19.0, "PBE0": 20.87, "ωB97M-V": 21.09, "Hartree–Fock": 24.1, "MP2": 20.87, "CCSD(T)": 21.38, "ZBL": 22.0, "Kr–C": 26.25, "Molière": 35.97}, {"distance_Å": 1.4, "r²SCAN": 13.49, "LDA": 12.22, "PBE0": 13.91, "ωB97M-V": 14.1, "Hartree–Fock": 17.0, "MP2": 13.91, "CCSD(T)": 14.42, "ZBL": 15.89, "Kr–C": 18.94, "Molière": 25.75}, {"distance_Å": 1.5, "r²SCAN": 8.994, "LDA": 7.888, "PBE0": 9.429, "ωB97M-V": 9.623, "Hartree–Fock": 12.4, "MP2": 9.432, "CCSD(T)": 9.947, "ZBL": 11.62, "Kr–C": 13.77, "Molière": 18.53}, {"distance_Å": 1.6, "r²SCAN": 6.034, "LDA": 5.038, "PBE0": 6.479, "ωB97M-V": 6.689, "Hartree–Fock": 9.197, "MP2": 6.47, "CCSD(T)": 6.988, "ZBL": 8.599, "Kr–C": 10.09, "Molière": 13.39}, {"distance_Å": 1.8, "r²SCAN": 2.631, "LDA": 1.786, "PBE0": 3.04, "ωB97M-V": 3.376, "Hartree–Fock": 4.83, "MP2": 3.043, "CCSD(T)": 3.556, "ZBL": 4.856, "Kr–C": 5.493, "Molière": 7.075}, {"distance_Å": 2.0, "r²SCAN": 0.544, "LDA": -0.094, "PBE0": 0.855, "ωB97M-V": 1.407, "Hartree–Fock": 2.319, "MP2": 1.607, "CCSD(T)": 1.557, "ZBL": 2.845, "Kr–C": 3.04, "Molière": 3.785}, {"distance_Å": 2.2, "r²SCAN": -0.685, "LDA": -1.274, "PBE0": -0.385, "ωB97M-V": 0.21, "Hartree–Fock": 0.969, "MP2": 0.312, "ZBL": 1.72, "Kr–C": 1.702, "Molière": 2.045}, {"distance_Å": 2.4, "r²SCAN": -1.257, "LDA": -1.776, "PBE0": -0.958, "ωB97M-V": -0.505, "Hartree–Fock": 0.315, "MP2": -0.299, "CCSD(T)": -0.523, "ZBL": 1.068, "Kr–C": 0.962, "Molière": 1.114}], "closest_approach": {"about": "The turning point of a head-on collision with that energy in the centre-of-mass frame, by interpolating each method's energies.", "values": [{"energy_eV": 1, "distance_Å": {"r²SCAN": 1.946, "LDA": 1.872, "PBE0": 1.983, "ωB97M-V": 2.058, "Hartree–Fock": 2.193, "MP2": 2.083, "ZBL": 2.428, "Kr–C": 2.386, "Molière": 2.436}, "formulas'_errors_in_%_of_r²SCAN's_distance": {"ZBL": 24.8, "Kr–C": 22.6, "Molière": 25.1}, "of_the_methods_but_Hartree–Fock": {"spread_in_%_of_r²SCAN's_distance": 10.8, "against_ZBL": "all stop the atoms closer together"}}, {"energy_eV": 3, "distance_Å": {"r²SCAN": 1.773, "LDA": 1.71, "PBE0": 1.803, "ωB97M-V": 1.831, "Hartree–Fock": 1.933, "MP2": 1.804, "CCSD(T)": 1.846, "ZBL": 1.98, "Kr–C": 2.004, "Molière": 2.075}, "formulas'_errors_in_%_of_r²SCAN's_distance": {"ZBL": 11.7, "Kr–C": 13.1, "Molière": 17.1}, "of_the_methods_but_Hartree–Fock": {"spread_in_%_of_r²SCAN's_distance": 7.7, "against_ZBL": "all stop the atoms closer together"}}, {"energy_eV": 10, "distance_Å": {"r²SCAN": 1.474, "LDA": 1.446, "PBE0": 1.485, "ωB97M-V": 1.49, "Hartree–Fock": 1.572, "MP2": 1.485, "CCSD(T)": 1.499, "ZBL": 1.549, "Kr–C": 1.603, "Molière": 1.691}, "formulas'_errors_in_%_of_r²SCAN's_distance": {"ZBL": 5.1, "Kr–C": 8.8, "Molière": 14.8}, "of_the_methods_but_Hartree–Fock": {"spread_in_%_of_r²SCAN's_distance": 3.6, "against_ZBL": "all stop the atoms closer together"}}, {"energy_eV": 30, "distance_Å": {"r²SCAN": 1.211, "LDA": 1.198, "PBE0": 1.214, "ωB97M-V": 1.216, "Hartree–Fock": 1.241, "MP2": 1.214, "CCSD(T)": 1.218, "ZBL": 1.208, "Kr–C": 1.26, "Molière": 1.354}, "formulas'_errors_in_%_of_r²SCAN's_distance": {"ZBL": -0.3, "Kr–C": 4.0, "Molière": 11.8}, "of_the_methods_but_Hartree–Fock": {"spread_in_%_of_r²SCAN's_distance": 1.6, "against_ZBL": "they disagree on the sign"}}, {"energy_eV": 100, "distance_Å": {"r²SCAN": 0.928, "LDA": 0.923, "PBE0": 0.929, "ωB97M-V": 0.932, "Hartree–Fock": 0.939, "MP2": 0.932, "CCSD(T)": 0.933, "ZBL": 0.885, "Kr–C": 0.924, "Molière": 1.006}, "formulas'_errors_in_%_of_r²SCAN's_distance": {"ZBL": -4.7, "Kr–C": -0.5, "Molière": 8.3}, "of_the_methods_but_Hartree–Fock": {"spread_in_%_of_r²SCAN's_distance": 1.1, "against_ZBL": "all stop the atoms farther apart"}}, {"energy_eV": 300, "distance_Å": {"r²SCAN": 0.647, "LDA": 0.644, "PBE0": 0.647, "ωB97M-V": 0.647, "Hartree–Fock": 0.651, "MP2": 0.647, "CCSD(T)": 0.647, "ZBL": 0.636, "Kr–C": 0.664, "Molière": 0.716}, "formulas'_errors_in_%_of_r²SCAN's_distance": {"ZBL": -1.7, "Kr–C": 2.6, "Molière": 10.7}, "of_the_methods_but_Hartree–Fock": {"spread_in_%_of_r²SCAN's_distance": 0.6, "against_ZBL": "all stop the atoms farther apart"}}, {"energy_eV": 1000, "distance_Å": {"r²SCAN": 0.4265, "LDA": 0.4254, "PBE0": 0.4264, "ωB97M-V": 0.4266, "Hartree–Fock": 0.4274, "MP2": 0.4264, "CCSD(T)": 0.4266, "ZBL": 0.4172, "Kr–C": 0.4341, "Molière": 0.4486}, "formulas'_errors_in_%_of_r²SCAN's_distance": {"ZBL": -2.2, "Kr–C": 1.8, "Molière": 5.2}, "of_the_methods_but_Hartree–Fock": {"spread_in_%_of_r²SCAN's_distance": 0.3, "against_ZBL": "all stop the atoms farther apart"}}, {"energy_eV": 3000, "distance_Å": {"r²SCAN": 0.2688, "LDA": 0.2684, "PBE0": 0.2688, "ωB97M-V": 0.2689, "Hartree–Fock": 0.2691, "MP2": 0.2689, "CCSD(T)": 0.2689, "ZBL": 0.2651, "Kr–C": 0.2724, "Molière": 0.2703}, "formulas'_errors_in_%_of_r²SCAN's_distance": {"ZBL": -1.4, "Kr–C": 1.3, "Molière": 0.5}, "of_the_methods_but_Hartree–Fock": {"spread_in_%_of_r²SCAN's_distance": 0.2, "against_ZBL": "all stop the atoms farther apart"}}]}, "momentum_transfer_cross_section": {"about": "The classical scattering integral of 1 − cos θ over the impact area, at that energy in the centre-of-mass frame, by our own quadrature. A calculated curve counts only where it's positive, so the pair's attraction is left out. The nuclear stopping is the energy that the moving atom loses to one at rest, integrated over the impact area, and so is that area times half its loss in a head-on collision. It's for the elements' mean masses, and leaves out electronic stopping.", "values": [{"energy_eV": 100, "area_Å²": {"r²SCAN": 3.24, "LDA": 3.2, "PBE0": 3.25, "ωB97M-V": 3.26, "Hartree–Fock": 3.32, "MP2": 3.26, "CCSD(T)": 3.26, "ZBL": 3.0, "Kr–C": 3.28, "Molière": 3.87}, "formulas'_errors_in_%_of_r²SCAN's_area": {"ZBL": -7.4, "Kr–C": 1.2, "Molière": 19.2}, "nuclear_stopping": {"Al on Sc": {"energy_in_the_laboratory_eV": 160, "eV_Å²": {"r²SCAN": 243.0, "ZBL": 225.0}}, "Sc on Al": {"energy_in_the_laboratory_eV": 267, "eV_Å²": {"r²SCAN": 405.0, "ZBL": 375.0}}}}, {"energy_eV": 300, "area_Å²": {"r²SCAN": 1.75, "LDA": 1.73, "PBE0": 1.75, "ωB97M-V": 1.75, "Hartree–Fock": 1.77, "MP2": 1.75, "CCSD(T)": 1.75, "ZBL": 1.61, "Kr–C": 1.76, "Molière": 2.08}, "formulas'_errors_in_%_of_r²SCAN's_area": {"ZBL": -7.7, "Kr–C": 0.8, "Molière": 19.1}, "nuclear_stopping": {"Al on Sc": {"energy_in_the_laboratory_eV": 480, "eV_Å²": {"r²SCAN": 393.0, "ZBL": 363.0}}, "Sc on Al": {"energy_in_the_laboratory_eV": 800, "eV_Å²": {"r²SCAN": 656.0, "ZBL": 605.0}}}}, {"energy_eV": 1000, "area_Å²": {"r²SCAN": 0.76, "LDA": 0.755, "PBE0": 0.759, "ωB97M-V": 0.76, "Hartree–Fock": 0.764, "MP2": 0.759, "CCSD(T)": 0.76, "ZBL": 0.733, "Kr–C": 0.798, "Molière": 0.891}, "formulas'_errors_in_%_of_r²SCAN's_area": {"ZBL": -3.5, "Kr–C": 5.0, "Molière": 17.3}, "nuclear_stopping": {"Al on Sc": {"energy_in_the_laboratory_eV": 1600, "eV_Å²": {"r²SCAN": 570.0, "ZBL": 550.0}}, "Sc on Al": {"energy_in_the_laboratory_eV": 2666, "eV_Å²": {"r²SCAN": 950.0, "ZBL": 916.0}}}}, {"energy_eV": 3000, "area_Å²": {"r²SCAN": 0.333, "LDA": 0.332, "PBE0": 0.333, "ωB97M-V": 0.333, "Hartree–Fock": 0.334, "MP2": 0.333, "CCSD(T)": 0.333, "ZBL": 0.317, "Kr–C": 0.34, "Molière": 0.349}, "formulas'_errors_in_%_of_r²SCAN's_area": {"ZBL": -4.8, "Kr–C": 2.0, "Molière": 4.8}, "nuclear_stopping": {"Al on Sc": {"energy_in_the_laboratory_eV": 4801, "eV_Å²": {"r²SCAN": 749.0, "ZBL": 713.0}}, "Sc on Al": {"energy_in_the_laboratory_eV": 7999, "eV_Å²": {"r²SCAN": 1250.0, "ZBL": 1190.0}}}}]}, "electronic_states": {"about": "In r²SCAN. The screening is the energy as a share of the bare nuclei's repulsion. The spin is the excess of electrons with one spin over those with the other, or 2S. Where S² is well over S(S + 1), the determinant mixes several spin states, and its spin needn't be the true ground state's. Other methods' spins are given where their lowest configuration's differs. A dipole is positive if the second atom's end is. The next configuration's energy is over the lowest's, and is given only where one that was run lies within 1 eV. It has to differ in its numbers of σ, π, δ or φ electrons, or of doubly filled orbitals.", "values": [{"distance_Å": 0.15, "screening": 0.369, "electrons": "17 σ, 13 π, 4 δ", "spin": 2, "S²": 2.01, "highest_filled_level_eV": -4.04, "dipole_D": -1.76, "next_configuration_eV": 0.6, "starts_tried": 14}, {"distance_Å": 0.2, "screening": 0.282, "electrons": "17 σ, 13 π, 4 δ", "spin": 2, "S²": 2.0, "highest_filled_level_eV": -3.62, "dipole_D": -1.68, "next_configuration_eV": 0.65, "starts_tried": 13}, {"distance_Å": 0.25, "screening": 0.222, "electrons": "17 σ, 13 π, 4 δ", "spin": 2, "S²": 2.0, "highest_filled_level_eV": -3.53, "dipole_D": -1.57, "next_configuration_eV": 0.31, "starts_tried": 13}, {"distance_Å": 0.3, "screening": 0.182, "electrons": "16 σ, 14 π, 4 δ", "spin": 2, "S²": 2.0, "highest_filled_level_eV": -2.88, "dipole_D": 5.01, "next_configuration_eV": 0.15, "starts_tried": 12}, {"distance_Å": 0.35, "screening": 0.151, "electrons": "18 σ, 12 π, 4 δ", "spin": 0, "S²": 0.0, "highest_filled_level_eV": -2.78, "dipole_D": 1.67, "starts_tried": 9}, {"distance_Å": 0.4, "screening": 0.122, "electrons": "18 σ, 12 π, 4 δ", "spin": 0, "S²": 0.0, "highest_filled_level_eV": -6.19, "dipole_D": 1.96, "starts_tried": 6}, {"distance_Å": 0.45, "screening": 0.0983, "electrons": "18 σ, 12 π, 4 δ", "spin": 0, "S²": 0.0, "highest_filled_level_eV": -6.16, "dipole_D": 2.08, "starts_tried": 5}, {"distance_Å": 0.5, "screening": 0.0806, "electrons": "18 σ, 12 π, 4 δ", "spin": 0, "S²": 0.0, "highest_filled_level_eV": -5.93, "dipole_D": 2.33, "starts_tried": 7}, {"distance_Å": 0.6, "screening": 0.0569, "electrons": "18 σ, 12 π, 4 δ", "spin": 0, "S²": 0.0, "highest_filled_level_eV": -4.84, "dipole_D": 2.94, "starts_tried": 11}, {"distance_Å": 0.7, "screening": 0.0427, "electrons": "18 σ, 12 π, 4 δ", "spin": 0, "S²": 0.0, "highest_filled_level_eV": -3.71, "dipole_D": 3.11, "starts_tried": 16}, {"distance_Å": 0.8, "screening": 0.0335, "electrons": "18 σ, 12 π, 4 δ", "spin": 0, "S²": 0.0, "highest_filled_level_eV": -2.82, "dipole_D": 2.77, "spin_in_other_methods": {"Hartree–Fock": 2}, "next_configuration_eV": 0.14, "starts_tried": 17}, {"distance_Å": 0.9, "screening": 0.0257, "electrons": "18 σ, 14 π, 2 δ", "spin": 4, "S²": 6.09, "highest_filled_level_eV": -3.36, "dipole_D": 3.4, "starts_tried": 20}, {"distance_Å": 1.0, "screening": 0.0189, "electrons": "18 σ, 14 π, 2 δ", "spin": 4, "S²": 6.11, "highest_filled_level_eV": -2.84, "dipole_D": 3.15, "next_configuration_eV": 0.56, "starts_tried": 19}, {"distance_Å": 1.1, "screening": 0.0137, "electrons": "18 σ, 15 π, 1 δ", "spin": 2, "S²": 2.45, "highest_filled_level_eV": -2.71, "dipole_D": 3.82, "spin_in_other_methods": {"LDA": 0, "PBE0": 0, "ωB97M-V": 0, "Hartree–Fock": 4, "MP2": 0, "CCSD(T)": 0}, "next_configuration_eV": 0.02, "starts_tried": 20}, {"distance_Å": 1.2, "screening": 0.00962, "electrons": "18 σ, 16 π", "spin": 0, "S²": 0.0, "highest_filled_level_eV": -3.21, "dipole_D": 4.51, "next_configuration_eV": 0.58, "starts_tried": 17}, {"distance_Å": 1.3, "screening": 0.00677, "electrons": "18 σ, 16 π", "spin": 0, "S²": 0.0, "highest_filled_level_eV": -3.32, "dipole_D": 4.93, "next_configuration_eV": 0.77, "starts_tried": 15}, {"distance_Å": 1.4, "screening": 0.0048, "electrons": "18 σ, 16 π", "spin": 0, "S²": 0.0, "highest_filled_level_eV": -3.36, "dipole_D": 5.29, "next_configuration_eV": 0.77, "starts_tried": 15}, {"distance_Å": 1.5, "screening": 0.00343, "electrons": "18 σ, 16 π", "spin": 0, "S²": 0.0, "highest_filled_level_eV": -3.32, "dipole_D": 5.58, "next_configuration_eV": 0.66, "starts_tried": 15}, {"distance_Å": 1.6, "screening": 0.00246, "electrons": "18 σ, 16 π", "spin": 0, "S²": 0.0, "highest_filled_level_eV": -3.23, "dipole_D": 5.81, "spin_in_other_methods": {"Hartree–Fock": 2}, "next_configuration_eV": 0.47, "starts_tried": 15}, {"distance_Å": 1.8, "screening": 0.0012, "electrons": "19 σ, 15 π", "spin": 2, "S²": 2.03, "highest_filled_level_eV": -3.66, "dipole_D": 1.38, "spin_in_other_methods": {"LDA": 0, "ωB97M-V": 0, "Hartree–Fock": 4, "MP2": 0, "CCSD(T)": 0}, "next_configuration_eV": 0.03, "starts_tried": 19}, {"distance_Å": 2.0, "screening": 0.000277, "electrons": "19 σ, 15 π", "spin": 2, "S²": 2.06, "highest_filled_level_eV": -3.56, "dipole_D": 2.07, "spin_in_other_methods": {"LDA": 4, "PBE0": 4, "ωB97M-V": 4, "Hartree–Fock": 4, "MP2": 4}, "next_configuration_eV": 0.03, "starts_tried": 18}, {"distance_Å": 2.2, "screening": -0.000384, "electrons": "20 σ, 14 π", "spin": 4, "S²": 6.0, "highest_filled_level_eV": -3.53, "dipole_D": 3.06, "next_configuration_eV": 0.15, "starts_tried": 24}, {"distance_Å": 2.4, "screening": -0.000768, "electrons": "20 σ, 14 π", "spin": 2, "S²": 2.59, "highest_filled_level_eV": -3.87, "dipole_D": 1.51, "spin_in_other_methods": {"Hartree–Fock": 4}, "next_configuration_eV": 0.03, "starts_tried": 23}]}, "convergence_with_the_basis": [{"distance_Å": 0.25, "r²SCAN_eV": {"double_zeta": 3526.6, "triple_zeta": 3490.7, "quadruple_zeta": 3489.3}, "triple_over_quadruple_in_%": 0.0}, {"distance_Å": 0.7, "r²SCAN_eV": {"double_zeta": 244.2, "triple_zeta": 239.7, "quadruple_zeta": 239.5}, "triple_over_quadruple_in_%": 0.1}, {"distance_Å": 1.2, "r²SCAN_eV": {"double_zeta": 31.92, "triple_zeta": 31.52, "quadruple_zeta": 31.5}, "triple_over_quadruple_in_%": 0.1}, {"distance_Å": 1.8, "r²SCAN_eV": {"double_zeta": 2.689, "triple_zeta": 2.631, "quadruple_zeta": 2.628}, "triple_over_quadruple_in_%": 0.1}], "against_VASP": {"about": "How close VASP's PAW files can come. These are other runs than those above: r²SCAN without spin and with Fermi smearing of 0.3 eV, for the pair and its atoms, so that both codes treat spin and occupations alike. The values are free energies. VASP had its PBE-made files, a cubic box of 11 Å and the stated cutoff. Its error is against PySCF with all electrons, and includes those of its frozen cores, its overlapping spheres, its cutoff and its box, and that of PySCF's basis. The box's reached 3.5% in tests with Cs, at 3 eV. VASP's error is given as a percentage only where the all-electron repulsion is over 3 eV. A null is a run that didn't converge or finish, as VASP's may not where its spheres overlap far.", "values": [{"distance_Å": 0.7, "all_electrons_eV": 239.9, "VASP_eV": {"Al and Sc at 400 eV": 17.96, "Al and Sc_sv at 400 eV": 107.5, "Al_sv_GW and Sc_sv_GW at 900 eV": null}, "error_in_%": {"Al and Sc at 400 eV": -92.5, "Al and Sc_sv at 400 eV": -55.2}}, {"distance_Å": 0.8, "all_electrons_eV": 164.4, "VASP_eV": {"Al and Sc at 400 eV": 14.11, "Al and Sc_sv at 400 eV": 74.83, "Al_sv_GW and Sc_sv_GW at 900 eV": null}, "error_in_%": {"Al and Sc at 400 eV": -91.4, "Al and Sc_sv at 400 eV": -54.5}}, {"distance_Å": 0.9, "all_electrons_eV": 113.6, "VASP_eV": {"Al and Sc at 400 eV": 12.84, "Al and Sc_sv at 400 eV": 55.59, "Al_sv_GW and Sc_sv_GW at 900 eV": null}, "error_in_%": {"Al and Sc at 400 eV": -88.7, "Al and Sc_sv at 400 eV": -51.1}}, {"distance_Å": 1.0, "all_electrons_eV": 75.57, "VASP_eV": {"Al and Sc at 400 eV": 12.61, "Al and Sc_sv at 400 eV": 43.44, "Al_sv_GW and Sc_sv_GW at 900 eV": 66.53}, "error_in_%": {"Al and Sc at 400 eV": -83.3, "Al and Sc_sv at 400 eV": -42.5, "Al_sv_GW and Sc_sv_GW at 900 eV": -12.0}}, {"distance_Å": 1.1, "all_electrons_eV": 49.03, "VASP_eV": {"Al and Sc at 400 eV": 12.69, "Al and Sc_sv at 400 eV": 34.3, "Al_sv_GW and Sc_sv_GW at 900 eV": 48.28}, "error_in_%": {"Al and Sc at 400 eV": -74.1, "Al and Sc_sv at 400 eV": -30.0, "Al_sv_GW and Sc_sv_GW at 900 eV": -1.5}}, {"distance_Å": 1.2, "all_electrons_eV": 31.71, "VASP_eV": {"Al and Sc at 400 eV": 12.62, "Al and Sc_sv at 400 eV": 26.07, "Al_sv_GW and Sc_sv_GW at 900 eV": 31.89}, "error_in_%": {"Al and Sc at 400 eV": -60.2, "Al and Sc_sv at 400 eV": -17.8, "Al_sv_GW and Sc_sv_GW at 900 eV": 0.6}}, {"distance_Å": 1.3, "all_electrons_eV": 20.7, "VASP_eV": {"Al and Sc at 400 eV": 11.65, "Al and Sc_sv at 400 eV": 19.01, "Al_sv_GW and Sc_sv_GW at 900 eV": 20.9}, "error_in_%": {"Al and Sc at 400 eV": -43.7, "Al and Sc_sv at 400 eV": -8.1, "Al_sv_GW and Sc_sv_GW at 900 eV": 1.0}}, {"distance_Å": 1.4, "all_electrons_eV": 13.69, "VASP_eV": {"Al and Sc at 400 eV": 9.569, "Al and Sc_sv at 400 eV": 13.44, "Al_sv_GW and Sc_sv_GW at 900 eV": 13.81}, "error_in_%": {"Al and Sc at 400 eV": -30.1, "Al and Sc_sv at 400 eV": -1.8, "Al_sv_GW and Sc_sv_GW at 900 eV": 0.8}}, {"distance_Å": 1.5, "all_electrons_eV": 9.166, "VASP_eV": {"Al and Sc at 400 eV": 7.315, "Al and Sc_sv at 400 eV": 9.291, "Al_sv_GW and Sc_sv_GW at 900 eV": 9.22}, "error_in_%": {"Al and Sc at 400 eV": -20.2, "Al and Sc_sv at 400 eV": 1.4, "Al_sv_GW and Sc_sv_GW at 900 eV": 0.6}}, {"distance_Å": 1.6, "all_electrons_eV": 6.144, "VASP_eV": {"Al and Sc at 400 eV": 5.34, "Al and Sc_sv at 400 eV": 6.299, "Al_sv_GW and Sc_sv_GW at 900 eV": 6.167}, "error_in_%": {"Al and Sc at 400 eV": -13.1, "Al and Sc_sv at 400 eV": 2.5, "Al_sv_GW and Sc_sv_GW at 900 eV": 0.4}}, {"distance_Å": 1.8, "all_electrons_eV": 2.546, "VASP_eV": {"Al and Sc at 400 eV": 2.404, "Al and Sc_sv at 400 eV": 2.623, "Al_sv_GW and Sc_sv_GW at 900 eV": 2.555}}, {"distance_Å": 2.0, "all_electrons_eV": 0.625, "VASP_eV": {"Al and Sc at 400 eV": 0.583, "Al and Sc_sv at 400 eV": 0.672, "Al_sv_GW and Sc_sv_GW at 900 eV": 0.637}}]}, "notes_on_the_results": {"doubts": ["CCSD(T) isn't given at 2.2 Å, where it probably missed its lowest state."]}, "run_times": ["a free atom's levels in PySCF, in r²SCAN and then Hartree–Fock, to choose its frozen core, 2 runs (1 atoms): 2 to 15 s each on 16 vCPUs (AMD EPYC).", "all-electron runs of a free atom in PySCF: a search of its configurations in r²SCAN, and then LDA, PBE0, ωB97M-V, Hartree–Fock, MP2 and CCSD(T), 2 runs (1 atoms): 30 to 141 s each on 16 vCPUs (AMD EPYC).", "all-electron runs of the pair at each distance in PySCF: a search of its configurations in r²SCAN, and then LDA, PBE0, ωB97M-V, Hartree–Fock, MP2 and CCSD(T) (2 atoms): 6,591 s on 16 vCPUs (Intel Xeon).", "a search of the pair's configurations, in all-electron Hartree–Fock in PySCF (2 atoms): 984 s on 16 vCPUs (Intel Xeon).", "all-electron runs of a free atom in PySCF, from each high-spin filling of its s and d orbitals: r²SCAN, LDA, PBE0, ωB97M-V, Hartree–Fock, MP2 and CCSD(T) (1 atoms): 102 s on 16 vCPUs (AMD EPYC).", "all-electron r²SCAN single points without spin in PySCF, of the pair and its atoms (2 atoms): 117 s on 16 vCPUs (Intel Xeon)."]}